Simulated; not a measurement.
{"material": "ZnO with Be on 16.7% of the cation sites, stress-free", "wanted": "its permittivity, stiffness and piezoelectric constants", "series": ["ZnO with 8 X on cation sites, in a cell of 48 formula units, stress-free: the element X changes", "ZnO with n Be on cation sites, in a cell of 48 formula units, stress-free: the number n changes"], "method": "Plane-wave PAW DFT in our DFT code, at 0 K, in a neutral periodic cell of 48 formula units, Zn40Be8O48, with a smooth cutoff centred at 570 eV (510 in HSE06). Structures were searched with the learned potential PET-MAD, and relaxed on the forces of r²SCAN+rVV10. The cations are in one fixed quasi-random arrangement. The cell's a and c are relaxed, and it keeps its hexagonal shape. Values in r²SCAN, PBEsol, LDA and HSE06 are each relaxed again in that functional, on its own lattice. Gaps are between the last filled and the first empty level on four k-points that include Γ, after a search for lower electronic states. Optical permittivities and Born charges are by perturbation theory, on k-points that our DFT code refines. The ions' harmonic response, the stiffness and the Berry phases are by finite differences on a shifted 2×2×2 k-mesh, and in HSE06 on those four points.", "definitions": "Permittivities are relative and at fixed strain, stiffnesses are at fixed field, and piezoelectric constants are the proper ones. All are those of one domain, with no part from moving walls, hopping defects or a change of phase. Axis 3 is c, from a cation to the anion that it bonds along c, and the tensors are averaged about it. d33f = e33/C33 and e31f = e31 − e33·C13/C33 are a clamped film's, kt² = e33²/(e33² + ε₀·ε33·C33), and the sound speed is the longitudinal one at open circuit. The effective polar frequency is that at which one vibration with all the Born charges' strength would give the ions' part of the permittivity. The shifts are means along axis 3, for a field or a strain along it, and linearity is tested only there. Coordinations are Hoppe's effective ones.", "known_errors": ["Mean errors of r²SCAN+rVV10 against measurements at room temperature, with marks that were set beforehand: undoped wurtzites' stiffness, 5% on 15 values (mark 10%); undoped wurtzites' piezoelectric constants, 17% on 6 values (mark 20%); undoped wurtzites' static permittivity, 8% on 5 values (mark 15%); d33 in wurtzite alloys other than AlScN, 57% on 4 values (mark 30%), which misses; their gain in d33, 37% on 6 changes with doping (mark 50%); wurtzites' optical permittivity, 12% on 11 values (mark 10%) and 37% on 5 changes with doping (mark 50%), which misses.", "For ZnO and its alloys alone, the sizes were off by these amounts: static permittivity +12 to +18% (2 values); constants e +9 to +43% (3 values); constants d +71 to +122% (2 values); stiffness −19 to +14% (5 values); optical permittivity +13 to +20% (7 values).", "Most alloys' measured values are films' or resonators', and laboratories differ by up to about half, so that error may not all be the method's. Strained films, GaN's piezoelectric constants and hosts other than AlN, GaN and ZnO weren't checked against measurements.", "Against denser k-meshes, in three alloys, the semilocal permittivities, stiffnesses and e33 moved by 0.2% at most, and the shears' e by under 2%.", "In 8 polar cells VASP, along our DFT code's patterns of shifts, differed on average by 12.6% in the ions' part of ε33, 1.2% in e33 and 0.3% in C33.", "In 12 nitride alloys, the standard deviation between two or three quasi-random arrangements was 0 to 8% in e33, 1 to 12% in d33f and 0 to 5% in ε33."], "phases": {"wurtzite": {"static_permittivity_33": {"r²SCAN+rVV10": 9.43, "r²SCAN": 9.61, "PBEsol": 10.32, "LDA": 9.64, "HSE06": 9.34}, "static_permittivity_11": {"r²SCAN+rVV10": 8.58, "r²SCAN": 8.7, "PBEsol": 9.41, "LDA": 8.84, "HSE06": 8.35}, "optical_permittivity_33": {"r²SCAN+rVV10": 4.09, "r²SCAN": 4.06, "PBEsol": 4.63, "LDA": 4.5, "HSE06": 3.67}, "optical_permittivity_11": {"r²SCAN+rVV10": 4.0, "r²SCAN": 3.97, "PBEsol": 4.53, "LDA": 4.4, "HSE06": 3.6}, "e33_C_per_m2": {"r²SCAN+rVV10": 1.21, "r²SCAN": 1.14, "PBEsol": 1.13, "LDA": 1.21, "HSE06": 1.02}, "e31_C_per_m2": {"r²SCAN+rVV10": -0.62, "r²SCAN": -0.59, "PBEsol": -0.6, "LDA": -0.64, "HSE06": -0.52}, "e15_C_per_m2": {"r²SCAN+rVV10": -0.48, "r²SCAN": -0.45, "PBEsol": -0.45, "LDA": -0.49, "HSE06": -0.38}, "d33_pm_per_V": {"r²SCAN+rVV10": 9.5, "r²SCAN": 8.7, "PBEsol": 9.0, "LDA": 8.9, "HSE06": 7.6}, "d31_pm_per_V": {"r²SCAN+rVV10": -4.8, "r²SCAN": -4.4, "PBEsol": -4.6, "LDA": -4.6, "HSE06": -3.8}, "d15_pm_per_V": {"r²SCAN+rVV10": -10.4, "r²SCAN": -9.4, "PBEsol": -10.1, "LDA": -10.4, "HSE06": -7.5}, "d33f_pm_per_V": {"r²SCAN+rVV10": 4.95, "r²SCAN": 4.68, "PBEsol": 4.77, "LDA": 4.64, "HSE06": 4.27}, "e31f_C_per_m2": {"r²SCAN+rVV10": -1.2, "r²SCAN": -1.11, "PBEsol": -1.12, "LDA": -1.21, "HSE06": -0.98}, "thickness_coupling_kt2_percent": {"r²SCAN+rVV10": 6.7, "r²SCAN": 5.9, "PBEsol": 5.6, "LDA": 6.2, "HSE06": 5.0}, "C33_GPa": {"r²SCAN+rVV10": 246, "r²SCAN": 243, "PBEsol": 238, "LDA": 261, "HSE06": 239}, "C11_GPa": {"r²SCAN+rVV10": 232, "r²SCAN": 230, "PBEsol": 222, "LDA": 241, "HSE06": 232}, "C12_GPa": {"r²SCAN+rVV10": 133, "r²SCAN": 128, "PBEsol": 124, "LDA": 138, "HSE06": 122}, "C13_GPa": {"r²SCAN+rVV10": 117, "r²SCAN": 113, "PBEsol": 110, "LDA": 122, "HSE06": 106}, "C44_GPa": {"r²SCAN+rVV10": 46, "r²SCAN": 47, "PBEsol": 45, "LDA": 47, "HSE06": 51}, "sound_speed_along_c_km_per_s": {"r²SCAN+rVV10": 6.87, "r²SCAN": 6.84, "PBEsol": 6.74, "LDA": 6.96, "HSE06": 6.78}, "gap_eV": {"r²SCAN+rVV10": 1.77, "r²SCAN": 1.81, "PBEsol": 1.26, "LDA": 1.37, "HSE06": 3.07}, "lattice_constants_A": {"r²SCAN+rVV10": [3.132, 5.051], "r²SCAN": [3.141, 5.066], "PBEsol": [3.135, 5.067], "LDA": [3.097, 5.011], "HSE06": [3.152, 5.07]}, "what_explains_them_in_r²SCAN+rVV10": {"c_over_a": 1.613, "mean_u": 0.3794, "least_and_most_buckling_of_a_column_A": [0.54, 0.84], "volume_per_cation_site_A3": 21.46, "density_g_per_cm3": 5.571, "by_element": {"Zn": {"coordination": 4.0, "bond_A": 1.962, "bader_charge_e": 1.29, "born_charge_11_33_e": [2.05, 2.11], "shift_against_O_pm_per_MV_per_cm": 0.31, "shift_against_O_pm_per_percent_of_strain": 1.4}, "Be": {"coordination": 3.9, "bond_A": 1.685, "bader_charge_e": 1.76, "born_charge_11_33_e": [1.95, 1.97], "shift_against_O_pm_per_MV_per_cm": 0.24, "shift_against_O_pm_per_percent_of_strain": 0.14}, "O": {"coordination": 3.6, "bond_A": 1.879, "bader_charge_e": -1.37, "born_charge_11_33_e": [-2.03, -2.09]}}, "largest_shear_stress_that_the_held_shape_leaves_GPa": 0.3, "effective_polar_frequency_11_33_per_cm": [438, 416], "ions'_part_of_the_permittivity_33": {"linear": 5.34, "between fields of ±1 MV/cm": 5.34}, "with_the_ions_clamped": {"e33_C_per_m2": -0.66, "C33_GPa": 340}, "ions'_part_of_e33_C_per_m2": {"linear": 1.88, "between strains of ±0.5%": 1.88}}}}, "changes": {"from": "ZnO, stress-free", "the wurtzite phase's static permittivity along c": {"r²SCAN+rVV10": -0.09, "r²SCAN": -0.04, "PBEsol": -0.54, "LDA": -0.47, "HSE06": 0.3, "methods_agree_on_the_sign": "no"}, "the wurtzite phase's e33, in C/m²": {"r²SCAN+rVV10": -0.12, "r²SCAN": -0.12, "PBEsol": -0.12, "LDA": -0.11, "HSE06": -0.14, "methods_agree_on_the_sign": "yes"}, "the wurtzite phase's d33 with its plane clamped, in pm/V": {"r²SCAN+rVV10": -1.0, "r²SCAN": -1.03, "PBEsol": -0.98, "LDA": -0.87, "HSE06": -1.03, "methods_agree_on_the_sign": "yes"}, "the wurtzite phase's thickness coupling kt², in %": {"r²SCAN+rVV10": -1.9, "r²SCAN": -1.9, "PBEsol": -1.3, "LDA": -1.3, "HSE06": -2.1, "methods_agree_on_the_sign": "yes"}, "the wurtzite phase's C33, in GPa": {"r²SCAN+rVV10": 23, "r²SCAN": 22, "PBEsol": 21, "LDA": 22, "HSE06": 20, "methods_agree_on_the_sign": "yes"}}, "r²SCAN+rVV10_structure_of_the_wurtzite_phase": {"cell_A": [[9.396, 0.0, 0.0], [0.0, 10.85, 0.0], [0.0, 0.0, 10.102]], "fractional_positions": {"Zn": "0.9990 0.9950 0.9999; 0.1686 0.2546 0.0003; 0.9951 0.1729 0.2462; 0.1714 0.4277 0.2561; 0.0066 0.9985 0.5004; 0.1744 0.2520 0.4969; 0.9997 0.1663 0.7507; 0.1803 0.4286 0.7410; 0.9941 0.4974 0.0071; 0.1807 0.7431 0.0036; 0.9978 0.6667 0.2472; 0.1733 0.9095 0.2588; 0.0032 0.5008 0.4940; 0.1842 0.7433 0.4990; 0.0054 0.6685 0.7540; 0.1775 0.9063 0.7427; 0.3406 0.9989 0.9977; 0.4997 0.2546 0.9900; 0.3370 0.1634 0.2557; 0.5010 0.4301 0.2532; 0.4912 0.2552 0.5046; 0.3350 0.1666 0.7402; 0.3402 0.5061 0.9917; 0.4988 0.7488 0.0095; 0.5021 0.9048 0.2500; 0.4917 0.7450 0.4931; 0.4962 0.9094 0.7528; 0.8262 0.2465 0.0065; 0.6628 0.1708 0.2408; 0.6546 0.0026 0.4985; 0.8302 0.2542 0.4936; 0.6572 0.1709 0.7561; 0.8253 0.4177 0.7479; 0.6625 0.4981 0.0105; 0.8245 0.7541 0.0068; 0.8240 0.9149 0.2465; 0.6601 0.5001 0.4938; 0.8286 0.7507 0.4982; 0.6555 0.6602 0.7494; 0.8258 0.9181 0.7581", "Be": "0.3356 0.9968 0.5021; 0.4983 0.4251 0.7423; 0.3410 0.6568 0.2552; 0.3394 0.5036 0.4998; 0.3419 0.6613 0.7428; 0.6632 0.9993 0.0033; 0.8314 0.4243 0.2551; 0.6667 0.6599 0.2563", "O": "0.0021 0.9959 0.1956; 0.1709 0.2565 0.1952; 0.0024 0.1691 0.4394; 0.1921 0.4287 0.4528; 0.0022 0.9927 0.6951; 0.1653 0.2557 0.6897; 0.9984 0.1666 0.9454; 0.1668 0.4236 0.9370; 0.9812 0.4907 0.2026; 0.1934 0.7347 0.2007; 0.0045 0.6742 0.4403; 0.1903 0.9210 0.4533; 0.9965 0.5003 0.6872; 0.1924 0.7302 0.6936; 0.9987 0.6712 0.9503; 0.1702 0.9121 0.9376; 0.3367 0.9961 0.1884; 0.4943 0.2626 0.1844; 0.3355 0.1432 0.4498; 0.4762 0.4259 0.4450; 0.3380 0.9995 0.6678; 0.4966 0.2768 0.6979; 0.3321 0.1655 0.9332; 0.5019 0.4205 0.9115; 0.3349 0.5210 0.1857; 0.5012 0.7242 0.2062; 0.3368 0.6415 0.4216; 0.4777 0.9207 0.4443; 0.3550 0.5129 0.6781; 0.4802 0.7398 0.6880; 0.3421 0.6692 0.9093; 0.5215 0.9211 0.9479; 0.6603 0.0012 0.1697; 0.8283 0.2771 0.1999; 0.6579 0.1715 0.4343; 0.8319 0.4220 0.4195; 0.6594 0.0024 0.6899; 0.8285 0.2476 0.6869; 0.6631 0.1453 0.9508; 0.8274 0.4138 0.9397; 0.6844 0.5104 0.2064; 0.8082 0.7386 0.2014; 0.6637 0.6677 0.4197; 0.8294 0.9220 0.4396; 0.6456 0.4901 0.6873; 0.8285 0.7474 0.6928; 0.6639 0.6637 0.9404; 0.8107 0.9274 0.9533"}}, "run_times": ["one phase's search with PET-MAD, and its r²SCAN+rVV10 relaxations in our DFT code, 2 runs (96 atoms): 65 to 225 s each on 8 vCPUs (AMD EPYC, Intel Xeon).", "r²SCAN+rVV10 relaxations and responses to fields and strains, for 1 phase, in our DFT code (96 atoms): 4,019 s on 16 vCPUs (Intel Xeon).", "the phases relaxed again in r²SCAN, in our DFT code, with steps from PET-MAD (96 atoms): 710 s on 8 vCPUs (Intel Xeon).", "r²SCAN relaxations and responses to fields and strains, for 1 phase, in our DFT code (96 atoms): 4,073 s on 16 vCPUs (AMD EPYC 9755).", "the phases relaxed again in PBEsol, in our DFT code, with steps from PET-MAD (96 atoms): 39 s on 8 vCPUs (Intel Xeon).", "PBEsol relaxations and responses to fields and strains, for 1 phase, in our DFT code (96 atoms): 1,697 s on 16 vCPUs (AMD EPYC).", "the phases relaxed again in LDA, in our DFT code, with steps from PET-MAD (96 atoms): 51 s on 8 vCPUs (Intel Xeon).", "LDA relaxations and responses to fields and strains, for 1 phase, in our DFT code (96 atoms): 53 s on one H100.", "HSE06 relaxations and responses to fields and strains, for 1 phase, in our DFT code (96 atoms): 7,640 s on 16 vCPUs (AMD EPYC)."]}